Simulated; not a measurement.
{"subject": "GaAs with Ti on 3.12% of the Ga sites (6.9×10²⁰ cm⁻³)", "series": ["Dopants on 3.12% of the Ga sites of GaAs (6.9×10²⁰ cm⁻³)", "Ti on Ga in GaAs"], "host": {"name": "GaAs", "space_group": "F-43m", "conventional_vectors_ang": {"a": [5.668, 0.0, 0.0], "b": [0.0, 5.668, 0.0], "c": [0.0, 0.0, 5.668]}, "about": "Its lattice was relaxed beforehand in our DFT code, with r²SCAN.", "conduction_edge_at": "Γ", "valence_edge_at": "Γ"}, "cell": {"about": "One neutral dopant in a periodic cell with the undoped lattice, so the dopants form an ordered array, all of them substitutional, with no pairs, clusters or compensating defects. It doesn't show whether so much can be dissolved, or how much of it would be active in a real sample. In particular, one neutral dopant can't form a negative DX centre by taking another's electron.", "formula": "Ga31As32Ti", "nearest_dopants_apart_ang": 11.3, "vectors_ang": [[11.336, 0.0, 0.0], [0.0, 11.336, 0.0], [0.0, 0.0, 11.336]]}, "structure": {"method": "r²SCAN in VASP 6.6.1 (our patched build), on a k-mesh of 3×3×3, through Γ, with our own optimiser. PBEsol first relaxed 6 starts with no symmetry in a cell of 64 atoms: the dopant on its site, with its neighbours moved out or in, with a bond broken in either of two ways, and shaken. r²SCAN then relaxed the lowest few there, each with the symmetry that it nearly had, and the best once more with no symmetry and a bond stretched. A form with less symmetry is taken only if it's lower by about 0.03 eV. In r²SCAN, a dopant whose valence differs from the replaced atom's began with a moment, and unless one is given lost it, or was lower without it. A hybrid's own relaxation, which wasn't run, might trap a carrier that this leaves free.", "site": "Ga site, beside 4 As", "point_group": "-42m", "keeps_the_site's_symmetry": false, "dopant's_move_ang": 0.0, "bonds_ang": ["As 2.505", "As 2.505", "As 2.505", "As 2.505"], "moment_bohr_magnetons": 1.0, "the_replaced_atom's_bonds_ang": ["As 2.454", "As 2.454", "As 2.454", "As 2.454"], "atoms_near_the_dopant_ang": ["Ti 0.000 0.000 0.000", "As -1.453 1.453 -1.432", "As -1.453 -1.453 1.432", "As 1.453 1.453 1.432", "As 1.453 -1.453 -1.432", "Ga 0.002 2.848 2.842", "Ga -0.002 2.848 -2.842", "Ga -0.002 -2.848 2.842", "Ga 0.002 -2.848 -2.842", "Ga 2.848 0.002 2.842", "Ga 2.848 -0.002 -2.842", "Ga -2.848 -0.002 2.842", "Ga -2.848 0.002 -2.842", "Ga 2.858 2.858 0.009", "Ga 2.858 -2.858 -0.009", "Ga -2.858 2.858 -0.009", "Ga -2.858 -2.858 0.009"], "other_forms": [{"energy_over_it_eV": 0.1, "site": "Ga site, beside 4 As", "point_group": "-43m", "keeps_the_site's_symmetry": true, "dopant's_move_ang": 0.0, "bonds_ang": ["As 2.499", "As 2.499", "As 2.499", "As 2.499"], "moment_bohr_magnetons": 1.0}], "notes": ["Another site or form lies close, and the other methods might prefer it."]}, "lattice_strain": {"method": "r²SCAN in VASP 6.6.1 (our patched build): the doped cell's stress, less the undoped cell's and corrected for the plane waves' cutoff and the forces left on its atoms, over the host's stiffness. This is the strain that would free the cell, to first order, averaged over the dopant's orientations. It includes the free carriers' own effect. The bands below are at the undoped lattice, and the gap's further change is the undoped host's under this strain, in r²SCAN.", "known_error": "Against measured lattices, for 17 dopants in Si, Ge, diamond, GaAs, GaSb and two oxides, the median error in the strain over the dopants' density was 0.25 Å³, or 9%, with every sign right, which passed our check. In those oxides, Nb's in SrTiO₃ was 1% too large, and Sn's in In₂O₃ 37% too small. It has no layered host.", "mean_linear_strain_percent": 0.142, "linear_strain_over_the_dopants'_density_ang3": 2.07, "gap's_further_change_eV": -0.034}, "bands": {"method": "Each method is a self-consistent run in VASP 6.6.1 (our patched build) on the structure above, with a Gaussian smearing of 0.08 eV and no spin–orbit coupling. Our own script unfolds its orbitals by projecting them on the host's Bloch states. A doped cell's band edge is where most of the weight of the host's edge state has gone, so the dopant's own states may lie in the gap beyond it. Where the dopant splits degenerate states, an edge or valley is the mean of those that fold onto one k-point of the cell. Changes are from the same cell with no dopant, and an edge's own shift is against the mean potential at the cores of the host's atoms beyond the dopant's neighbours. A share on an atom is that of the weight within all the atoms' spheres. Carriers count as free where over half of their orbital (or 35%, if that gives a whole number of them) lies on the host's few states nearest the edge, or nearly all on its nearest dozen, and the edge itself holds some. Two filled orbitals that share one such state evenly count as one. The plane waves reach 430 eV, with the PAW files As_GW, Ga_d_GW and Ti_sv. Levels are from the doped cell's valence edge, and their ranges are over the k-points that were run. The dopant's own are the states with over a quarter of their weight on it, within the energies that were looked at.", "known_error": "Which of a dopant's carriers are bound, and its own levels, weren't checked against measurements, and one dopant in a cell can't be a mixture of charge states. Mo on 6.25% of In₂O₃'s In sites has no free electrons here in HSE06, though measured Mo-doped films have 2 to 5×10²⁰ cm⁻³. In our tests on F in ZnO and Al in Si, a cutoff of 620 eV with finer grids moved the meta-GGAs' change of gap, Fermi level and mass by at most 1%. For Al in 54 atoms of Si, a finer k-mesh moved HSE06's by 3%, 1% and under 1%. The array's shape matters. For 147 dopants in two shapes of cell, scaled to one concentration, r²SCAN's change of gap differed by a median of 0.012 eV (28% of it), and for one in ten by over 0.04 eV, or more than its own size. ", "r²SCAN, a meta-GGA": {"k_mesh": "3×3×3, through Γ", "spin": "It was started with a moment, and the array's moments are all parallel. An edge's level is the two spins' mean.", "outcome": "It gives no free carriers.", "moment_bohr_magnetons": {"cell": 1.0, "in_the_dopant's_sphere": 0.83, "in_its_neighbours'": -0.07}, "gap_change_eV": 0.159, "conduction_edge": {"shift_eV": 0.057, "weight_kept_percent": 91, "on_the_dopant_percent": 0.1, "minority_spin_over_majority_eV": 0.003}, "valence_edge": {"shift_eV": -0.102, "weight_kept_percent": 92, "on_the_dopant_percent": 4.6, "minority_spin_over_majority_eV": 0.018}, "gap_between_the_cell's_filled_and_empty_bands_at_the_k_points_run_eV": 0.424, "next_valleys": [{"band": "conduction", "at": "L", "from_the_edge_when_undoped_eV": 0.409, "change_eV": -0.024}], "impurity_bands_in_the_gap": [{"spin": "majority", "mean_eV": 0.52, "range_eV": [0.46, 0.54], "filled_percent": 100, "on_the_dopant_percent": 80, "on_its_neighbours_percent": 3, "can_hold_electrons": 1}, {"spin": "majority", "mean_eV": 1.03, "range_eV": [0.97, 1.1], "filled_percent": 0, "on_the_dopant_percent": 79, "on_its_neighbours_percent": 3, "can_hold_electrons": 1}], "dopant's_own_levels": [{"shell": "d", "lies": "in the gap", "spin": "majority", "mean_eV": 0.52, "range_eV": [0.46, 0.54], "filled_percent": 100, "on_the_dopant_percent": 80}, {"shell": "d", "lies": "in the gap", "spin": "majority", "mean_eV": 1.03, "range_eV": [0.97, 1.1], "filled_percent": 0, "on_the_dopant_percent": 79}, {"shell": "d", "lies": "in the conduction band", "spin": "majority", "mean_eV": 1.76, "range_eV": [1.35, 2.29], "filled_percent": 0, "on_the_dopant_percent": 53}, {"shell": "d", "lies": "in the conduction band", "spin": "minority", "mean_eV": 1.91, "range_eV": [1.4, 2.83], "filled_percent": 0, "on_the_dopant_percent": 53}], "energies_looked_at_eV": [-1.2, 2.9], "notes": ["The cell's own gap is narrower than that between these edges, since other states lie between them."]}, "TASK, a meta-GGA made for band gaps": {"k_mesh": "3×3×3, through Γ", "spin": "It was started with a moment, and the array's moments are all parallel. An edge's level is the two spins' mean.", "outcome": "It gives no free carriers.", "moment_bohr_magnetons": {"cell": 1.0, "in_the_dopant's_sphere": 0.99, "in_its_neighbours'": -0.15}, "gap_change_eV": 0.144, "conduction_edge": {"shift_eV": 0.044, "weight_kept_percent": 90, "on_the_dopant_percent": 0.1, "minority_spin_over_majority_eV": 0.003}, "valence_edge": {"shift_eV": -0.1, "weight_kept_percent": 92, "on_the_dopant_percent": 4.1, "minority_spin_over_majority_eV": 0.033}, "gap_between_the_cell's_filled_and_empty_bands_at_the_k_points_run_eV": 0.539, "next_valleys": [{"band": "conduction", "at": "L", "from_the_edge_when_undoped_eV": 0.337, "change_eV": -0.032}], "conduction_band_at_the_level_that_one_electron_for_each_dopant_would_reach": {"slope_over_the_undoped_band's": 0.89, "at_each_pair_of_k_points": [0.98, 0.93, 0.85, 0.88], "with_only_the_seven_nearest_put_down_to_the_array": 0.87, "with_the_array's_own_slowing": 0.82, "weight_kept_percent": 75, "on_the_dopant_percent": 9.8, "mostly_in_its_shell": "d", "on_the_replaced_atom_when_undoped_percent": 1.9}, "impurity_bands_in_the_gap": [{"spin": "majority", "mean_eV": 0.6, "range_eV": [0.54, 0.63], "filled_percent": 100, "on_the_dopant_percent": 80, "on_its_neighbours_percent": 3, "can_hold_electrons": 1}, {"spin": "majority", "mean_eV": 1.22, "range_eV": [1.17, 1.27], "filled_percent": 0, "on_the_dopant_percent": 82, "on_its_neighbours_percent": 2, "can_hold_electrons": 1}], "dopant's_own_levels": [{"shell": "d", "lies": "in the gap", "spin": "majority", "mean_eV": 0.6, "range_eV": [0.54, 0.63], "filled_percent": 100, "on_the_dopant_percent": 80}, {"shell": "d", "lies": "in the gap", "spin": "majority", "mean_eV": 1.22, "range_eV": [1.17, 1.27], "filled_percent": 0, "on_the_dopant_percent": 82}, {"shell": "d", "lies": "in the conduction band", "spin": "majority", "mean_eV": 2.04, "range_eV": [1.66, 2.32], "filled_percent": 0, "on_the_dopant_percent": 63}, {"shell": "d", "lies": "in the conduction band", "spin": "minority", "mean_eV": 2.47, "range_eV": [1.95, 2.87], "filled_percent": 0, "on_the_dopant_percent": 51}], "energies_looked_at_eV": [-1.0, 3.5], "notes": ["The cell's own gap is narrower than that between these edges, since other states lie between them."]}, "LAK, a meta-GGA made for gaps and bonding": {"k_mesh": "3×3×3, through Γ", "spin": "It was started with a moment, and the array's moments are all parallel. An edge's level is the two spins' mean.", "outcome": "It gives no free carriers.", "moment_bohr_magnetons": {"cell": 1.0, "in_the_dopant's_sphere": 0.84, "in_its_neighbours'": -0.08}, "gap_change_eV": 0.141, "conduction_edge": {"shift_eV": 0.044, "weight_kept_percent": 89, "on_the_dopant_percent": 0.1, "minority_spin_over_majority_eV": 0.002}, "valence_edge": {"shift_eV": -0.097, "weight_kept_percent": 92, "on_the_dopant_percent": 4.3, "split_in_the_majority_spin_between": [{"shift_eV": -0.136, "weight_percent": 30}, {"shift_eV": -0.089, "weight_percent": 63}], "minority_spin_over_majority_eV": 0.015}, "gap_between_the_cell's_filled_and_empty_bands_at_the_k_points_run_eV": 0.645, "next_valleys": [{"band": "conduction", "at": "L", "from_the_edge_when_undoped_eV": 0.269, "change_eV": -0.032}], "impurity_bands_in_the_gap": [{"spin": "majority", "mean_eV": 0.48, "range_eV": [0.43, 0.51], "filled_percent": 100, "on_the_dopant_percent": 80, "on_its_neighbours_percent": 4, "can_hold_electrons": 1}, {"spin": "majority", "mean_eV": 1.21, "range_eV": [1.15, 1.27], "filled_percent": 0, "on_the_dopant_percent": 81, "on_its_neighbours_percent": 3, "can_hold_electrons": 1}], "dopant's_own_levels": [{"shell": "d", "lies": "in the gap", "spin": "majority", "mean_eV": 0.48, "range_eV": [0.43, 0.51], "filled_percent": 100, "on_the_dopant_percent": 80}, {"shell": "d", "lies": "in the conduction band", "spin": "majority", "mean_eV": 1.72, "range_eV": [1.15, 2.52], "filled_percent": 0, "on_the_dopant_percent": 64}, {"shell": "d", "lies": "in the conduction band", "spin": "minority", "mean_eV": 2.11, "range_eV": [1.59, 3.07], "filled_percent": 0, "on_the_dopant_percent": 57}], "energies_looked_at_eV": [-1.2, 3.2], "notes": ["The cell's own gap is narrower than that between these edges, since other states lie between them."]}, "no_result": {"HSE06": "It wasn't run in this cell."}, "agreement": "The methods agree on the number of free carriers. At the undoped lattice the gap widens in r²SCAN, TASK and LAK."}, "run_times": ["PBEsol relaxation of a doped cell in VASP, 6 runs (64 atoms): 183 to 699 s each on 16 vCPUs (AMD EPYC).", "r²SCAN relaxation of a doped cell in VASP, 6 runs (64 atoms): 867 to 13,345 s each on 32 vCPUs (AMD EPYC, Intel Xeon).", "r²SCAN bands of the doped cell in VASP (64 atoms): 1,263 s on 32 vCPUs (Intel Xeon).", "r²SCAN bands of the undoped cell in VASP (64 atoms): 601 s on 32 vCPUs (AMD EPYC).", "TASK bands of the doped cell in VASP (64 atoms): 1,882 s on 32 vCPUs (Intel Xeon).", "TASK bands of the undoped cell in VASP (64 atoms): 618 s on 32 vCPUs (Intel Xeon).", "LAK bands of the doped cell in VASP (64 atoms): 1,437 s on 32 vCPUs (AMD EPYC).", "LAK bands of the undoped cell in VASP (64 atoms): 579 s on 32 vCPUs (Intel Xeon).", "r²SCAN stress of the doped cell in VASP (64 atoms): 1,382 s on 32 vCPUs (AMD EPYC).", "r²SCAN stress of the undoped cell in VASP (64 atoms): 795 s on 32 vCPUs (AMD EPYC)."]}